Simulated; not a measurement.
{"title": "The residual resistivity of NiSi (MnP type) with P on sites of Si, 12.0 for each 100 of all its sites, which is 24% of its Si sites", "composition, at.%": {"Ni": 50.0, "Si": 38.0, "P": 12.0}, "the perfect crystal": "NiSi (MnP type), Pnma (62)", "series": ["The residual resistivity of NiSi (MnP type) with P on sites of Si", "The residual resistivity of NiSi (MnP type) with defects, about 12 for each 100 of all the crystal's sites", "The residual resistivity of silicides with P on sites of Si, about 12 for each 100 of all the crystal's sites"], "method": "The Kubo–Greenwood formula, summed by our own script on the levels and velocities of plane-wave PAW DFT in VASP 6.6.1, in r²SCAN, PBEsol and LDA, all on structures that PBEsol relaxed at 400 eV on 2×2×2 k-points. Each method has one self-consistent run on each cell, on 8 other inequivalent k-points, at 400 eV, with a Gaussian smearing of 0.1 eV and the PBE PAW datasets Si, P and Ni. These cells have no spin, since PBEsol, begun with parallel moments, had kept none over 0.15 μB by the end of its relaxation, though its iterations can lose weak ones. A periodic cell conducts perfectly by itself, so each one's conductivity, as a mean over directions, was summed with an added scattering rate η of 0.1 to 0.5 eV (a Lorentzian's half width), and fitted to 1/(ρ + aη) + cη. The result is the cells' mean ρ, and the extrapolation is our own. The atoms are at rest, so it leaves out phonons, as well as grain boundaries, surfaces, spin–orbit coupling and localisation beyond the cell.", "structures found by": "Three supercells of different shapes each had 96 Ni and 96 Si sites. In each, 23 random Si atoms were replaced by P. Each cell was shaken and relaxed on the learned potential PET-MAD, and PBEsol then relaxed its atoms and its cell. The disorder is frozen in, and wasn't annealed. We didn't calculate whether the crystal would hold so much, or would hold it in this form, so a real film may instead have other defects, clusters or a second phase.", "our tests": "We compared about 680 of our results with about 3 defects for each 100 sites, in PBEsol, with the dilute limit by another method and program, which they needn't match exactly. In hosts with ample carriers, about 530 defects with no spin gave a median of 0.99 times that limit, with four fifths between 0.78 and 1.22 times, and all between 0.3 and 2.5. Another 70 weak scatterers, whose limit is under 5 µΩ·cm, gave 0.8 to 2.3 times, and 34 that were run with spin 0.2 to 1.9. In semimetals and other hosts with few carriers, 46 gave 0.1 to 3.3 times. That leaves out the cases that we call unresolved and ten whose guests lay in another place, and no larger amount was compared. The functionals share these errors, so their spread is no bound on them.", "lab check": "This method narrowly passed its lab check on crystals. r²SCAN (or PBEsol, for three with moments) was off by a factor of 1.32 on average, where our limit for passing is 1.35, against the measured residual resistivities of 21 crystals with 2 to 26% of vacancies or solutes. It gave 0.6 to 1.3 times the measured value, but 3.5 times for one nitride whose perfect crystal is unstable. It put in the right order all ten pairs that differ only in amount, and whose measured values differ by over 20%. None had interstitials or exchanged atoms, and none was of NiAl, TiN, Ru, Mo, Rh or Ir.", "results": {"r²SCAN": {"the residual resistivity, in µΩ·cm": 26.2, "the same from each cell alone, µΩ·cm": [25.9, 28.1, 24.6], "the same from η of 0.2 to 0.6 eV, µΩ·cm": 29.2, "the same for the perfect crystal, which should give zero, µΩ·cm": 0.9, "states at the Fermi level, per eV and atom": 0.34, "the perfect crystal's states there": 0.26}, "PBEsol": {"the residual resistivity, in µΩ·cm": 25.9, "the same from each cell alone, µΩ·cm": [26.9, 26.9, 24.0], "the same from η of 0.2 to 0.6 eV, µΩ·cm": 28.9, "the same for the perfect crystal, which should give zero, µΩ·cm": 1.0, "states at the Fermi level, per eV and atom": 0.37, "the perfect crystal's states there": 0.27}, "LDA": {"the residual resistivity, in µΩ·cm": 25.9, "the same from each cell alone, µΩ·cm": [26.9, 26.9, 24.0], "the same from η of 0.2 to 0.6 eV, µΩ·cm": 28.9, "the same for the perfect crystal, which should give zero, µΩ·cm": 0.9, "states at the Fermi level, per eV and atom": 0.37, "the perfect crystal's states there": 0.27}}, "the methods' range, as % of their mean": 1, "the resistivity over the number of defects for each 100 of all the sites, µΩ·cm": {"r²SCAN": 2.2, "PBEsol": 2.2, "LDA": 2.2}, "each element's rough share of the states at the Fermi level within the atoms' spheres, in r²SCAN, %": {"Ni": 79, "Si": 13, "P": 7}, "the relaxed cells, in PBEsol": {"density, g/cm³": 6.16, "the perfect crystal's density, g/cm³": 6.09, "swelling over the perfect crystal with as many sites, % by volume (unsure by 0.5 points or more)": -0.3, "the largest principal strain of any cell against the perfect crystal, at equal volumes, % (unsure by up to 2 points)": 1.2, "rms move of the atoms from their sites, Å": 0.05, "shortest and typical distance from an atom of the first element to the nearest of the second, Å": {"P–P": [2.68, 3.19], "P–Si": [2.59, 2.64], "P–Ni": [2.19, 2.21], "Si–Si": [2.59, 2.64], "Si–Ni": [2.24, 2.27], "Ni–Ni": [2.56, 2.61]}}, "the first cell": {"vectors, Å": [[0.001, 6.681, -11.098], [-10.209, -6.677, -5.546], [-10.208, 6.676, 5.547]], "atoms, Å": [["Si", -14.43, 0.85, -5.06], ["Si", -13.68, 2.54, -2.31], ["Si", -11.13, 2.53, -0.43], ["Si", -11.09, 9.17, -5.97], ["Si", -11.84, 7.51, -8.79], ["Si", -14.43, 4.18, -10.64], ["Si", -13.66, 5.84, -7.83], ["Si", -11.15, 5.88, -6.03], ["Si", -14.32, 4.16, -5.05], ["Si", -13.7, 5.87, -2.3], ["Si", -11.1, 5.85, -0.5], ["Si", -11.88, 4.2, -3.23], ["Si", -14.44, 4.19, 0.45], ["Si", -3.48, -0.82, -2.27], ["Si", -11.16, 12.51, -6.03], ["Si", -14.41, 7.52, -5.04], ["Si", -3.47, 2.51, -7.86], ["Si", -11.12, 9.18, -0.45], ["Si", -11.82, 7.5, -3.24], ["Si", -9.27, -2.5, -5.04], ["Si", -8.59, -0.85, -2.28], ["Si", -6.02, 5.85, -11.62], ["Si", -6.73, -2.52, -3.27], ["Si", -8.59, 2.48, -7.87], ["Si", -6.74, 0.85, -8.79], ["Si", -9.29, 0.83, -5.09], ["Si", -6.75, 0.83, -3.25], ["Si", -9.33, 0.84, 0.47], ["Si", -6.02, 9.2, -5.99], ["Si", -6.73, 7.49, -8.8], ["Si", -9.28, 4.18, -10.64], ["Si", -8.56, 5.84, -7.89], ["Si", -6.77, 4.17, -8.83], ["Si", -8.54, 5.84, -2.26], ["Si", -6.04, 5.84, -0.5], ["Si", -6.74, 4.19, -3.21], ["Si", -9.3, 4.17, 0.44], ["Si", -16.22, 5.82, -11.59], ["Si", -6.72, 4.18, 2.3], ["Si", -9.29, 7.51, -5.07], ["Si", -6.75, 7.51, -3.26], ["Si", -9.28, 7.53, 0.48], ["Si", -18.78, 2.51, -2.28], ["Si", -16.24, 2.48, -0.48], ["Si", -16.95, 0.83, -3.24], ["Si", -9.31, 10.86, -5.09], ["Si", -18.79, 5.85, -7.87], ["Si", -16.9, 4.21, -8.82], ["Si", -4.16, 0.81, -5.06], ["Si", -1.63, 0.83, -3.28], ["Si", -4.19, 0.8, 0.46], ["Si", -11.84, 0.81, -14.34], ["Si", -4.18, 4.16, -10.63], ["Si", -3.47, 5.82, -7.84], ["Si", -11.15, -0.85, -11.6], ["Si", -1.65, 4.17, -8.78], ["Si", -4.19, 4.18, -5.09], ["Si", -13.72, -0.84, -7.84], ["Si", -11.81, -2.47, -8.84], ["Si", -14.36, -2.47, -5.06], ["Si", -13.66, -0.84, -2.31], ["Si", -11.12, 5.83, -11.6], ["Si", -11.86, -2.51, -3.25], ["Si", -14.39, 0.85, -10.62], ["Si", -11.09, 2.5, -6.0], ["Si", -11.89, 0.81, -8.78], ["Si", -9.3, -5.86, -5.06], ["Si", -8.54, 2.5, -13.45], ["Si", -6.02, 2.51, -11.56], ["Si", -16.98, 7.49, -8.78], ["Si", -9.32, -2.5, -10.64], ["Si", -8.58, -0.82, -7.84], ["Si", -6.01, -0.82, -5.99], ["P", -11.83, 0.85, -3.19], ["P", -14.34, 0.83, 0.43], ["P", -13.75, 9.14, -7.85], ["P", -11.79, 4.2, -8.78], ["P", -11.81, 4.19, 2.33], ["P", -9.24, 0.81, -10.65], ["P", -6.03, 2.5, -5.98], ["P", -8.57, 2.51, -2.35], ["P", -6.01, 2.49, -0.39], ["P", -8.55, 9.17, -7.89], ["P", -6.04, 5.87, -6.02], ["P", -9.3, 4.19, -5.13], ["P", -8.58, 5.86, 3.23], ["P", -8.57, 9.21, -2.34], ["P", -16.21, 2.51, -5.96], ["P", -16.23, 5.82, -6.01], ["P", -3.45, 2.51, -2.37], ["P", -11.12, -4.19, -5.97], ["P", -13.69, 2.49, -13.45], ["P", -11.17, 2.52, -11.54], ["P", -11.17, -0.83, -6.02], ["P", -13.7, 2.48, -7.88], ["P", -16.97, 4.18, -3.17], ["Ni", -15.25, 0.82, -1.72], ["Ni", -12.78, 2.45, -4.48], ["Ni", -10.23, 2.54, -3.82], ["Ni", -12.72, 0.86, -1.05], ["Ni", -15.28, 7.47, -7.25], ["Ni", -12.82, 2.55, 1.1], ["Ni", -10.25, 2.53, 1.77], ["Ni", -12.73, 7.56, -6.6], ["Ni", -15.25, 4.16, -7.25], ["Ni", -12.8, 5.81, -10.04], ["Ni", -10.27, 5.83, -9.38], ["Ni", -12.71, 4.11, -6.64], ["Ni", -15.3, 4.17, -1.74], ["Ni", -12.81, 5.87, -4.52], ["Ni", -10.23, 5.8, -3.83], ["Ni", -12.72, 4.19, -1.04], ["Ni", -5.04, 4.15, -12.86], ["Ni", -12.78, 5.79, 1.07], ["Ni", -10.23, 5.83, 1.75], ["Ni", -12.73, 10.77, -6.64], ["Ni", -5.07, 0.88, -7.25], ["Ni", -12.8, 9.17, -4.49], ["Ni", -10.23, 9.2, -3.79], ["Ni", -12.71, 7.52, -1.04], ["Ni", -10.18, 4.11, -12.82], ["Ni", -7.72, -0.81, -4.5], ["Ni", -5.15, -0.82, -3.8], ["Ni", -7.61, 4.16, -12.16], ["Ni", -10.19, 0.81, -7.27], ["Ni", -7.74, 2.48, -10.08], ["Ni", -5.17, 2.52, -9.36], ["Ni", -7.59, 0.84, -6.58], ["Ni", -10.17, 0.87, -1.74], ["Ni", -7.69, 2.53, -4.51], ["Ni", -5.14, 2.51, -3.82], ["Ni", -7.62, 0.89, -1.06], ["Ni", -10.14, 7.52, -7.29], ["Ni", -7.68, 2.5, 1.06], ["Ni", -5.12, 2.49, 1.73], ["Ni", -7.6, 7.53, -6.6], ["Ni", -10.18, 4.19, -7.28], ["Ni", -7.7, 5.87, -10.09], ["Ni", -5.15, 5.83, -9.38], ["Ni", -7.62, 4.16, -6.59], ["Ni", -10.14, 4.15, -1.74], ["Ni", -7.69, 5.82, -4.52], ["Ni", -5.16, 5.84, -3.85], ["Ni", -7.59, 4.1, -1.04], ["Ni", -10.16, 10.85, -7.3], ["Ni", -7.71, 5.83, 1.06], ["Ni", -15.36, -0.82, -3.82], ["Ni", -7.64, 10.85, -6.63], ["Ni", -10.12, 7.54, -1.73], ["Ni", -7.71, 9.21, -4.48], ["Ni", -15.34, 2.5, -9.35], ["Ni", -7.6, 7.59, -1.05], ["Ni", -10.17, 7.52, 3.83], ["Ni", -17.88, 2.56, -4.48], ["Ni", -15.38, 2.54, -3.81], ["Ni", -17.83, 0.8, -1.05], ["Ni", -10.14, 10.84, -1.74], ["Ni", -17.91, 5.83, -10.06], ["Ni", -15.32, 5.91, -9.4], ["Ni", -17.79, 4.15, -6.61], ["Ni", -5.06, 0.91, -1.72], ["Ni", -2.61, 2.51, -4.5], ["Ni", -10.25, -4.17, -9.35], ["Ni", -2.5, 0.9, -1.07], ["Ni", -5.05, 7.51, -7.27], ["Ni", -12.8, -4.19, -4.51], ["Ni", -10.27, -4.18, -3.84], ["Ni", -12.72, 0.88, -12.15], ["Ni", -5.11, 4.17, -7.25], ["Ni", -2.6, 5.83, -10.06], ["Ni", -10.27, -0.84, -14.91], ["Ni", -2.52, 4.15, -6.59], ["Ni", -5.05, 4.1, -1.7], ["Ni", -12.82, -0.82, -10.06], ["Ni", -10.23, -0.77, -9.4], ["Ni", -12.7, -2.55, -6.62], ["Ni", -15.25, 4.15, -12.84], ["Ni", -12.76, -0.77, -4.49], ["Ni", -10.28, -0.82, -3.83], ["Ni", -12.72, 4.12, -12.17], ["Ni", -15.28, 0.89, -7.26], ["Ni", -12.77, 2.57, -10.01], ["Ni", -10.27, 2.45, -9.41], ["Ni", -12.74, 0.87, -6.6], ["Ni", -10.18, 0.89, -12.78], ["Ni", -7.7, -4.2, -4.53], ["Ni", -15.33, 2.43, 1.71], ["Ni", -7.62, 0.82, -12.13], ["Ni", -10.19, -2.5, -7.23], ["Ni", -7.67, -0.88, -10.05], ["Ni", -15.38, 5.8, -3.84], ["Ni", -7.62, -2.48, -6.59]]}, "run_times": ["relaxations with the learned potential PET-MAD, and not DFT, 4 runs (192 atoms): 28 to 42 s each on 4 vCPUs (AMD EPYC).", "PBEsol test for moments, in VASP, 4 runs (192 atoms): 892 to 2,073 s each on 32 vCPUs (AMD EPYC).", "PBEsol relaxation, in VASP, 4 runs (192 atoms): 1,299 to 2,225 s each on 32 vCPUs (AMD EPYC).", "r²SCAN single point with optical matrix elements, in VASP, 6 runs (192 atoms): 1,381 to 3,157 s each on 32 vCPUs (AMD EPYC, Intel Xeon).", "PBEsol single point with optical matrix elements, in VASP, 6 runs (192 atoms): 1,117 to 1,924 s each on 32 vCPUs (AMD EPYC, Intel Xeon).", "LDA single point with optical matrix elements, in VASP, 6 runs (192 atoms): 884 to 1,682 s each on 32 vCPUs (AMD EPYC, Intel Xeon)."]}